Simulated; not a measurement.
{"material": "amorphous Si₆₄Al₃₆ oxide", "nominal_atomic_percent": {"Al": 12.77, "O": 64.54, "Si": 22.7}, "how_its_cells_were_made": "The learned potential PET-MAD-S 1.6 cooled 6 melts of about 100 atoms (starting temperature 4000 to 4400 K) at 88 to 96 K/ps, with its pressure corrected to DFT's, to 45% of their starting temperature, and then to 300 K in a few ps. VASP, in r²SCAN+rVV10 without spin, then relaxed each glass's atoms and volume at 0 K. Springs kept the hot anions from pairing. So fast a quench leaves more disorder than a real glass has, and the composition may really crystallise or unmix.", "cell": "Number 6 of 6. One cell's values scatter about the glass's.", "atoms_in_the_cell": {"Al": 12, "O": 64, "Si": 23}, "structure": {"method": "A learned potential's quench, last relaxed in r²SCAN+rVV10 by our DFT code.", "cubic_cell_side_angstrom": 11.057, "positions_angstrom": {"Al": [[8.74, 2.9, 5.49], [6.84, 0.95, 5.73], [4.99, 10.7, 10.97], [2.14, 1.34, 1.12], [0.46, 10.69, 3.57], [3.03, 5.93, 4.41], [7.42, 9.4, 1.43], [5.14, 7.39, 5.51], [7.87, 8.8, 4.65], [10.85, 0.73, 6.8], [5.49, 7.7, 0.69], [6.31, 3.86, 7.43]], "O": [[8.11, 10.53, 8.71], [7.79, 7.02, 4.41], [0.87, 9.0, 3.63], [2.19, 3.59, 7.43], [9.8, 7.34, 10.4], [7.41, 7.72, 0.77], [8.32, 5.38, 0.18], [7.68, 10.26, 6.04], [10.42, 10.59, 9.94], [3.39, 5.16, 9.42], [3.31, 7.43, 5.51], [7.26, 5.34, 7.4], [7.23, 7.01, 9.42], [7.81, 1.17, 1.89], [3.93, 10.32, 5.71], [10.88, 5.23, 0.52], [10.09, 0.33, 2.97], [5.69, 9.48, 1.01], [4.33, 3.17, 0.07], [5.39, 6.73, 2.08], [6.9, 3.14, 0.39], [5.89, 8.8, 4.7], [2.48, 2.82, 1.86], [4.56, 4.24, 2.54], [2.99, 8.63, 7.86], [3.52, 1.86, 5.87], [5.76, 1.06, 10.48], [9.32, 3.24, 1.35], [5.86, 0.42, 4.34], [5.69, 7.34, 7.13], [2.87, 5.25, 0.85], [4.07, 9.88, 3.2], [0.19, 7.62, 1.49], [1.14, 1.29, 10.82], [5.92, 3.28, 8.98], [7.12, 2.74, 6.28], [4.87, 5.97, 4.43], [4.5, 9.72, 9.67], [8.95, 4.5, 4.91], [8.72, 1.49, 10.45], [9.63, 8.82, 4.89], [9.97, 2.07, 6.32], [2.48, 8.72, 1.61], [0.7, 0.92, 8.2], [2.71, 4.31, 4.9], [10.06, 10.0, 7.12], [8.19, 8.07, 7.34], [8.21, 1.37, 4.49], [3.26, 0.23, 7.98], [2.01, 6.62, 3.23], [6.98, 4.83, 3.26], [9.34, 5.66, 2.61], [5.66, 0.78, 7.03], [4.22, 7.23, 10.71], [1.84, 10.07, 9.72], [3.54, 0.11, 0.9], [0.85, 8.19, 6.34], [8.35, 10.11, 0.25], [7.88, 9.92, 3.11], [2.21, 6.16, 7.35], [1.51, 6.85, 10.35], [4.4, 4.34, 6.96], [0.46, 10.77, 5.38], [1.79, 0.17, 2.51]], "Si": [[0.78, 0.26, 9.65], [3.0, 6.2, 10.62], [5.53, 5.44, 2.99], [5.72, 2.66, 10.44], [2.31, 7.68, 6.8], [8.88, 10.97, 10.1], [4.13, 0.56, 6.69], [1.37, 7.91, 2.55], [3.0, 10.16, 2.08], [10.85, 9.26, 5.78], [8.43, 9.69, 7.38], [8.19, 2.25, 0.73], [9.46, 4.84, 1.22], [3.16, 3.39, 6.11], [3.17, 9.9, 8.83], [8.25, 6.88, 10.67], [3.56, 3.86, 1.32], [0.1, 6.78, 0.11], [4.98, 10.18, 4.48], [7.09, 6.89, 7.79], [8.31, 5.56, 3.89], [3.03, 4.89, 7.92], [8.52, 0.48, 3.16]]}}, "density": {"method": "The volume that VASP's r²SCAN+rVV10 gave after the learned potential's quench.", "known_error": "It was 4% from the measured density (root mean square) in 45 oxide glasses and dense films.", "g_per_cm3": 2.45}, "thermal_conductivity": {"method": "Calculated by the harmonic theory of Allen and Feldman, in r²SCAN+rVV10 without spin, by our plane-wave PAW DFT code. That relaxed the cell's atoms again at its volume, to 0.003 eV/Å, and found its force constants by perturbation theory, at 500 eV and Γ. They were interpolated to 4×4×4 wavevectors, with the long-ranged forces of the Born charges. A mode's diffusivity sums its couplings to the others by the heat flux, and we gave that sum's delta function a Gaussian's standard deviation of 1.5 meV, which is four spacings of the lower half of the modes. The modes have Bose–Einstein statistics, and the structure is frozen at every temperature. Anharmonicity, the long free paths of sound waves, any electrons' heat and a film's interfaces are left out.", "known_error": "It usually reads low, and it failed its check on films. For about 55 bulk oxide glasses at room temperature, it gave a median 0.8 of the measured value, and 0.65 to 1.1 for eight in ten. About a quarter of those were measured as diffusivities, which we multiplied by our own heat capacities. For 19 oxide and nitride films the median was 0.8 too, but that range was 0.5 to 1.6, and it predicted the changes between one laboratory's films no better than assuming none. In–Zn and In–Ga–Zn oxides read 0.45 to 0.75, and no oxide of Hf or Zr could be checked. Other temperatures are nearly unchecked, and the cold values can be much lower still, as Si₃N₄'s was at 100 K.", "at_300_k_w_per_m_k": 0.958, "along_x_y_and_z_at_300_k_w_per_m_k": [0.89, 1.03, 0.955], "by_temperature_w_per_m_k": {"100 K": 0.455, "150 K": 0.648, "200 K": 0.784, "250 K": 0.884, "300 K": 0.958, "400 K": 1.06, "500 K": 1.12, "600 K": 1.16}}, "dielectric_response": {"method": "Perturbation theory in r²SCAN+rVV10 by our DFT code, on a shifted 2×2×2 mesh, with the ions' part from the harmonic modes at Γ. One soft mode can dominate that part in a cell.", "known_error": "These weren't themselves checked against measurements. In 356 oxide cells both constants were a median 2% above those of a method in VASP, whose static constant erred by about 25% against measured oxides. That one was 1.6 to 1.8 times too high for five of nine films with much La or Zr, and only 0.4 to 0.6 of the four highest measured constants, those of Nb₂O₅, SrTa₂O₆, LaLuO₃ and a bismuth borate.", "electronic_dielectric_constant": 2.32, "static_dielectric_constant": 4.99, "mean_born_charges_e": {"Al": 2.69, "O": -1.64, "Si": 3.17}}, "run_times": ["r²SCAN+rVV10 relaxation, perturbation theory with a field and Allen–Feldman sums in our DFT code (99 atoms): 346 s on 16 vCPUs (AMD EPYC)."]}